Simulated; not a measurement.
{"formula": "SrPu(PO4)2", "space_group": "C2/m", "property": "magnetic ground state among collinear orders", "method": {"name": "r²SCAN+U (U = 1 eV on Pu)", "program": "dft", "known_error": "Our tests don't give its error for the magnetic order of a compound of Np or Pu, and it can choose the wrong order, or give one to a crystal that really has none."}, "notes": ["The moments are spins alone, and a site's is that within a sphere whose radius is about 0.4 of its atom's shortest bond.", "The values with spin–orbit coupling rest on a further run, with no atom moved and the spins started along c. All the others leave it out. A small change in an actinide's spin doesn't show that the coupling matters little.", "The moments on plutonium are the spins alone, without the orbital moment, which opposes the spin and is usually as large or larger. The real moments on plutonium, and their order, may be quite different, or they may vanish."], "caution": "Some of these results are doubtful; see the notes after them.", "values": {"magnetic_order": "ferromagnetic", "kind_of_order_is_decided_in_this_method": false, "net_moment_μB_per_formula_unit": 4.0, "magnetisation_T": 0.27, "site_moments_μB": {"Pu": 3.55}, "with_spin_orbit": {"sizes_of_spin_moments_μB": {"Pu": 3.4}, "net_spin_moment_μB_per_formula_unit": 3.85}, "without_it_on_the_same_k_points": {"sizes_of_spin_moments_μB": {"Pu": 3.55}, "net_spin_moment_μB_per_formula_unit": 4.0}, "list_of_orders": [{"order": "spins opposed in none of the Pu–Pu pairs at 4.82 Å and all at 7.98 Å", "energy_meV_per_magnetic_atom": 0.0}, {"order": "parallel spins", "energy_meV_per_magnetic_atom": 0}, {"order": "spins opposed in half of the Pu–Pu pairs at 4.82 Å and none at 7.98 Å", "energy_meV_per_magnetic_atom": 0.3}, {"order": "spins opposed in half of the Pu–Pu pairs at 4.82 Å and all at 7.98 Å", "energy_meV_per_magnetic_atom": 0.4}, {"order": "spins opposed in all of the Pu–Pu pairs at 4.82 Å and half at 7.98 Å", "energy_meV_per_magnetic_atom": 1.2}]}, "structure": {"cell": {"a": 8.016, "b": 5.338, "c": 7.984, "beta": 91.77}, "sites": [["Sr", "2a", 0, 0, 0], ["Pu", "2c", 0, 0, 0.5], ["P", "4i", 0.3823, 0, 0.739], ["O", "4i", 0.2672, 0, 0.5791], ["O", "4i", 0.2992, 0, 0.9052], ["O", "8j", 0.008, 0.2613, 0.2758]], "relaxed_in": "r²SCAN+U (U = 1 eV on Pu)", "starting_structure": "a calculated one from the Open Quantum Materials Database"}, "ground_state": {"method": "r²SCAN+U", "program": "dft", "energy_above_hull_meV_per_atom": 11}, "notes_on_the_results": {"notes": ["By their coarse meshes of k-points, the list's energies can be several meV off.", "The magnetic order is undecided, since the lowest states are too close to rank with confidence. One of them has opposed spins and no net moment, and the values are for another.", "This is the lowest state found from seven collinear starts. The list's distances and energies, per Pu, are from rougher runs with fewer k-points, on the structure relaxed from parallel spins. With the full k-points, and relaxed only where that promised a gain, the best other state lies within 0.1 meV per Pu of it. In the rougher runs, an opposed order at +0.4 meV per Pu has a gap in r²SCAN+U that is 0.12 eV wider than parallel spins'. The list leaves out further states, from +1.2 up.", "The electrons with a U may settle in several states, and this is the lowest that a search found in this cell."]}}